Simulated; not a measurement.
{"formula": "Ce4AmO10", "space_group": "I4/mmm", "property": "relaxed structure and formation energy", "method": {"name": "r²SCAN", "program": "dft", "known_error": "On compounds of Pa to Cm in our tests, with or without rVV10, it missed over 50 measured formation enthalpies by 0.07 to 0.08 eV per atom and 147 volumes by 2.2% on average."}, "notes": ["DFT took every step of the relaxation. No distortion of lower symmetry was looked for, except any that an order of spins or orbitals brings, so the crystal may be unstable against one.", "The values with spin–orbit coupling rest on a further run, with no atom moved and the spins started along c. All the others leave it out. With Pa to Cm we haven't tested the coupling's effect on the formation energy against measurement, and it can differ much between functionals and between programs.", "The hull is built from a list of measured and predicted phases of these elements, in the same method. Most of those were relaxed by a learned potential and then loosely by DFT, which in a few left the potential's cell as it was.", "In our tests the cohesive energies of Th to Cm missed by up to 1 eV per atom.", "The density takes Am's mass number as 243.", "The states at the Fermi level are averaged over about 0.1 eV.", "A label such as Ce1 counts that element's sites, in the structure's order.", "The formation energy is relative to fcc Ce, distorted double hcp Am (antiferromagnetic in r²SCAN, unlike the real metal) and O₂ molecules.", "Nearly all the compounds of Am from which the hull is built are copies of like elements' compounds, so a missing competing phase is likelier than usual.", "r²SCAN leaves the 4f electron of trivalent Ce at the Fermi level, which can make an insulator a metal. A partly filled 4f shell has several states in r²SCAN, and a calculation can end in one that is up to 0.1 eV per atom above the lowest.", "A partly filled 5f shell has several states in r²SCAN, and a calculation can end in one that is up to 0.1 eV per atom above the lowest, with another gap and another ranking of the magnetic orders. In our tests against measurement, r²SCAN bound trivalent americium too weakly, by about 0.8 eV for each Am atom, and tetravalent by 0.4. So it can make americium divalent where it really isn't.", "The moments on americium are the spins alone, without the orbital moment. In trivalent americium, the usual kind, the orbital moment cancels the spin, so americium may really have no moment.", "Americium has no stable isotope, so this crystal is radioactive.", "r²SCAN can give a metal moments that are too large, or that the real one lacks, and can choose the wrong order."], "caution": "Some of these results are doubtful; see the notes after them.", "values": {"formation_energy_eV_per_atom": -3.585, "energy_above_hull_meV_per_atom": 8, "cohesive_energy_eV_per_atom": 6.69, "band_gap_eV": 0.0, "states_at_fermi_level_per_eV_per_atom": 0.1, "unenhanced_sommerfeld_coefficient_mJ_per_K2_per_mol_of_atoms": 0.23, "density_g_per_cm3": 8.01, "volume_Å3_per_atom": 13.31, "magnetic_order": "ferromagnetic", "kind_of_order_is_decided_in_this_method": false, "net_moment_μB_per_formula_unit": 5.0, "formation_energy_with_spin_orbit_eV_per_atom": -3.616, "band_gap_with_spin_orbit_eV": 0.0, "states_at_fermi_level_with_spin_orbit_per_eV_per_atom": 0.13, "dimensions_of_bonding": 3, "is_polar": false, "nearest_neighbours_Å": {"Am–O": 2.34, "Ce–O": 2.35}, "neighbours": {"Ce1": "8 O at 2.35 Å [CeO₈ cube]", "Ce2": "8 O (4 at 2.35 and 4 at 2.36 Å) [CeO₈ cube]", "Am": "8 O at 2.34 Å [AmO₈ cube]", "O1": "4 Ce at 2.35 Å", "O2": "2 Am at 2.34 Å and 2 Ce at 2.36 Å", "O3": "4 Ce at 2.35 Å"}, "shortest_distances_of_other_pairs_Å": {"Ce–Ce": 3.83, "Am–Am": 3.83, "Ce–Am": 3.84}, "lowest_mixture_of_other_formulas": [{"formula": "CeO2", "space_group": "Fm-3m", "share_of_atoms": 0.8, "formation_energy_eV_per_atom": -3.718, "structure_is_from": "the Materials Project"}, {"formula": "AmO2", "space_group": "Fm-3m", "share_of_atoms": 0.2, "formation_energy_eV_per_atom": -3.092}], "energy_above_that_mixture_meV_per_atom": 8}, "structure": {"cell": {"a": 3.832, "c": 27.196}, "sites": [["Ce", "4e", 0, 0, 0.1999], ["Ce", "4e", 0, 0, 0.4002], ["Am", "2a", 0, 0, 0], ["O", "4d", 0, 0.5, 0.25], ["O", "8g", 0, 0.5, 0.0495], ["O", "8g", 0, 0.5, 0.1498]], "relaxed_in": "r²SCAN", "before_relaxation": {"source": "a guess, made by putting other elements into another crystal's structure, with its cell estimated from like compounds, by learned potentials and a fit to DFT's volumes", "space_group": "I4/mmm", "cell": {"a": 3.839, "c": 27.231}, "sites": [["Ce", "4e", 0, 0, 0.2005], ["Ce", "4e", 0, 0, 0.3983], ["Am", "2a", 0, 0, 0], ["O", "4d", 0, 0.5, 0.25], ["O", "8g", 0, 0.5, 0.0472], ["O", "8g", 0, 0.5, 0.1493]]}}, "notes_on_the_results": {"notes": ["Through its 8 O, Ce1 shares edges with 12 Ce. Through its 8 O, Ce2 shares edges with 8 Ce and 4 Am. Through its 8 O, Am shares edges with 8 Ce and 4 Am.", "Another structure of this formula, one built by analogy with a form of Ce₄UO₁₀, in space group R-3m, lies 1 meV per atom below the crystal, which counts as a tie, and has nearly the same volume.", "The relaxed crystal is itself among the listed phases, one built by analogy with a form of Ce₄ThO₁₀.", "The magnetic order is undecided, since the lowest states are too close to rank with confidence.", "Its Fermi level lies about 0.5 eV below a gap of about 0.4 eV, with 1 hole between them for every 15 atoms. r²SCAN puts the filled 5f levels of americium too high and the empty ones too low, which can close a gap, and then makes its magnetic order unreliable. Such salts are usually insulators, so the real crystal may well have a gap."]}, "run_times": {"relaxation_and_ground_state": ["r²SCAN single point, 3 runs (15 atoms, spin-polarised): from 58 s (49 k-points) to 83 s (200 k-points, light settings) on 4 vCPUs (Intel Xeon), summing to 3.7 min.", "r²SCAN single point, 9 runs (spin-polarised): from 34 s (15 atoms, 576 k-points, light settings) to 5.0 min (30 atoms, 324 k-points) on 16 vCPUs (Intel Xeon), summing to 18 min.", "r²SCAN relaxation, 2 runs (spin-polarised): 1.8 min (15 atoms, 200 k-points, 7 steps) and 1.9 min (30 atoms, 60 k-points, 8 steps) on 16 vCPUs.", "r²SCAN single point with band energies, 3 runs (15 atoms, 648 k-points, spin-polarised): from 33 s (bands at 21 k-points) to 2.7 min (bands at 119 k-points) on 16 vCPUs, summing to 5.1 min.", "r²SCAN single point with density of states (15 atoms, 144 k-points, 1,152-point k-mesh for the density of states, spin-polarised): 57 s on 16 vCPUs (Intel Xeon).", "r²SCAN+SOC single point with density of states (15 atoms, 144 k-points, 1,152-point k-mesh for the density of states): 4.1 min on 16 vCPUs (Intel Xeon).", "Together these used 8.7 vCPU-hours."]}}